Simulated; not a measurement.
{"formula": "TeSeO4", "space_group": "Cc", "property": "elastic stiffness", "method": {"name": "r²SCAN, from the stresses under strains of about 1% with the atoms relaxed, at 0 K", "program": "dft", "known_error": "In our tests of r²SCAN on semiconductors and insulators without moments, the bulk modulus was typically 6% from the measured one (167 crystals), and the shear modulus 4%, mostly too high (57)."}, "notes": ["The constants are the independent ones, in Voigt's notation, with x along a and y in the plane of a and b.", "The first three moduli are a polycrystal's, as Hill's means of Reuss's and Voigt's bounds, and they give the sound speeds and the Debye temperature. The hydrostatic bulk modulus is a single crystal's, in the limit of zero pressure. The minimum conductivity is Cahill's estimate of what vibrations alone would carry in the same solid fully disordered, at high temperature, and isn't the crystal's.", "An elastically stable crystal can still have unstable vibrations.", "The values leave out spin–orbit coupling.", "The remaining notes are on the crystal's structure and ground state.", "The gap in r²SCAN is typically 20 to 30% too narrow, by our tests.", "With spin–orbit coupling a gap in r²SCAN is usually too narrow, so it needn't be nearer the real one than the gap without."], "caution": "Some of these results are doubtful; see the notes after them.", "values": {"bulk_modulus_GPa": 35.3, "shear_modulus_GPa": 22.4, "young_modulus_GPa": 55.5, "poisson_ratio": 0.24, "elastically_stable": true, "elastic_constants_GPa": {"C11": 110, "C12": 5.8, "C13": 54.5, "C22": 80.0, "C23": 6.4, "C33": 48.7, "C44": 29.2, "C55": 45.8, "C66": 25.1, "C15": 53.8, "C25": -1.0, "C35": 17.1, "C46": -6.4}, "density_g_per_cm3": 4.76, "hydrostatic_bulk_modulus_GPa": 29.2, "bulk_modulus_bounds_GPa": [29.2, 41.3], "shear_modulus_bounds_GPa": [13.4, 31.5], "universal_anisotropy_index": 7.1, "bulk_over_shear_modulus": 1.57, "young_moduli_along_x_y_z_GPa": [18.6, 78.8, 16.9], "linear_compressibilities_along_x_y_z_per_TPa": [9.21, 10.5, 14.5], "longitudinal_sound_speed_km_per_s": 3.7, "transverse_sound_speed_km_per_s": 2.17, "mean_sound_speed_km_per_s": 2.41, "debye_temperature_K": 286, "minimum_lattice_thermal_conductivity_W_per_m_K": 0.71}, "measured": ["Measured: density 4.927 g/cm³ (X-ray diffraction)."], "structure": {"cell": {"a": 8.078, "b": 12.558, "c": 4.461, "beta": 123.4}, "sites": [["Te", "4a", 0, 0.1107, 0], ["Se", "4a", 0.0015, 0.3777, 0.2584], ["O", "4a", 0.1882, 0.3902, 0.1808], ["O", "4a", 0.3147, 0.1068, 0.3124], ["O", "4a", 0.4979, 0.4528, 0.885], ["O", "4a", 0.4988, 0.2544, 0.8238]], "relaxed_in": "r²SCAN", "starting_structure": "a measured one from the Crystallography Open Database"}, "ground_state": {"method": "r²SCAN", "program": "dft", "energy_above_hull_meV_per_atom": 0, "magnetic_order": "none"}, "notes_on_the_results": {"notes": ["The crystal is so anisotropic that its polycrystal's moduli are only a rough guide.", "The remaining notes are on the crystal's structure and ground state.", "The crystal's structure is within 0.1 Å of space group Ima2.", "The crystal's relaxation began in space group P1 with 12 atoms in the primitive cell, and ended within 0.03 Å of the higher symmetry of space group Cc."]}, "run_times": {"this_property": ["r²SCAN relaxation in a fixed cell for the elastic constants, 13 runs (12 atoms, 112 k-points): from 16 s (1 step) to 89 s (18 steps) on 16 vCPUs, summing to 10 min."]}}